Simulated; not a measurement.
{"formula": "MnSiO3", "space_group": "P2_1/c", "property": "the elastic constants, and the bulk, shear and Young's moduli, in HSE06+D3", "method": {"name": "small strains in HSE06, starting from the crystal as relaxed in HSE06+D3", "program": "dft", "run_in": "HSE06+D3", "as_run": ["The DFT code strained the relaxed crystal in HSE06+D3. Its stresses aren't corrected for its coarse k-mesh, since we make no such correction for a magnetic insulator."], "by_quantity": ["bulk modulus: HSE06+D3, Hill's mean; near a switch in D3", "elastic constant C₁₁, elastic constant C₁₂, elastic constant C₁₃, elastic constant C₃₃, elastic constant C₄₄, elastic constant C₆₆, isotropic Poisson's ratio, isotropic shear modulus, isotropic Young's modulus: HSE06+D3; near a switch in D3"], "in_general": "The crystal is relaxed in HSE06, with D3 dispersion if its ground state is in HSE06+D3 or has layers, chains or molecules, and strained slightly along each independent direction, in its magnetic order. Each cell's atoms are relaxed on a coarse k-mesh, and r²SCAN's change of stress on a fine one corrects for that, except in magnetic, correlated or nearly gapless insulators. The moduli are Hill's means at 0 K. The DFT code relaxes the crystal and each strained cell's atoms, and gives the stresses. Our own scripts combine them and fit the constants."}, "notes": ["The DFT code strained the relaxed crystal in HSE06+D3. Its stresses aren't corrected for its coarse k-mesh, since we make no such correction for a magnetic insulator."], "caution": "Some of these results are doubtful; see the notes after them.", "values": {"bulk_modulus_in_HSE06+D3_in_GPa": "98 (near a switch in D3)", "shear_modulus_in_HSE06+D3_in_GPa": "52 (near a switch in D3)", "Young's_modulus_in_HSE06+D3_in_GPa": "133 (near a switch in D3)"}, "structure": {"cell": {"a": 9.565, "b": 9.127, "c": 5.248, "beta": 103.35}, "sites": [["Mn", "4e", 0.2462, 0.0148, 0.4721], ["Mn", "4e", 0.2489, 0.6498, 0.4788], ["Si", "4e", 0.0521, 0.1654, 0.8098], ["Si", "4e", 0.4562, 0.1617, 0.2446], ["O", "4e", 0.1033, 0.2059, 0.126], ["O", "4e", 0.1211, 0.6596, 0.7639], ["O", "4e", 0.1306, 0.0194, 0.752], ["O", "4e", 0.3709, 0.661, 0.189], ["O", "4e", 0.3816, 0.0046, 0.215], ["O", "4e", 0.3959, 0.2366, 0.4849]], "relaxed_in": "HSE06+D3", "starting_structure": "a measured one from the Crystallography Open Database"}, "notes_on_the_results": {"notes": ["Elastic constants in GPa (atoms relaxed under strains of about 1%, x along a and y in the plane of a and b): C₁₁ = 220, C₁₂ = 98.2, C₁₃ = 87.8, C₂₂ = 141, C₂₃ = 53.7, C₃₃ = 142, C₄₄ = 58.4, C₅₅ = 70.7, C₆₆ = 58.9, C₁₅ = −22.6, C₂₅ = −13.1, C₃₅ = −38.8, C₄₆ = −5.1.", "A polycrystal, by Hill's mean: bulk modulus 98.4 GPa, shear modulus 52.3 GPa, Young's modulus 133 GPa, Poisson's ratio 0.27."], "on_the_method": {"caveats": ["D3's coefficients change steeply with this crystal's size, which may have given it a false cell, energy, modulus or magnetic order."]}}, "run_times": {"this_calculation": ["HSE06+D3 relaxation in a fixed cell for the elastic constants, 9 runs (40 atoms, 12 k-points, spin-polarised): from 96 s (4 steps) to 11 min (7 steps) on 16 vCPUs, summing to 31 min."]}}